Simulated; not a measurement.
{"series": "added I (1/12 for each (1×1) cell), on bare close-packed faces of the class: metal", "what_changes": "the material, and with it the slab's cell and thickness", "about": "These values are gathered from the members' own records, and the series may have further members that aren't given here. A pair of members is compared in the methods that have both. The methods disagree on it if two put it in opposite orders, each by more than any stated margin, and it's otherwise too close to tell if one is within that margin. Signs are counted likewise. A percentage is null where the mean size is within the margin. Agreement between methods doesn't show that they're right.", "quantities": [{"quantity": "the mean energy of 1/2 I₂(g) → I(surface), in eV"}, {"quantity": "the change of the work function, in eV", "methods_and_checks": ["r²SCAN+rVV10, on the lowest structures that a search on learned potentials and DFT's relaxations found. A mean or a change counts from the starting surface. RPBE and rev-vdW-DF2 are single points on the r²SCAN+rVV10 structures and lattice, and of those only rev-vdW-DF2 has dispersion. The cell keeps the untreated lattice, so a modified layer can be strained. Energies have no zero-point, thermal or spin–orbit terms, and none is a barrier. Against measurements, r²SCAN+rVV10 overbound atoms on metals by a mean 12% of their bonds (28% for halogens), where RPBE erred by 5%, and its shifts of levels were off by 38%. Both missed our marks."], "members": [{"member": "bare Ag(111), at 1.2 per nm²", "r²SCAN+rVV10": 0.19, "RPBE": 0.2, "rev-vdW-DF2": 0.13}, {"member": "bare Al(111), at 1.2 per nm²", "r²SCAN+rVV10": 0.23, "RPBE": 0.24, "rev-vdW-DF2": 0.26}, {"member": "bare Cu(111), at 1.5 per nm²", "r²SCAN+rVV10": -0.18, "RPBE": -0.15, "rev-vdW-DF2": -0.2}, {"member": "bare Ir(111), at 1.3 per nm²", "r²SCAN+rVV10": -0.74, "RPBE": -0.72, "rev-vdW-DF2": -0.77}, {"member": "bare Pd(111), at 1.3 per nm²", "note": "Its own record lists a doubt.", "r²SCAN+rVV10": -0.21, "RPBE": -0.23, "rev-vdW-DF2": -0.33}, {"member": "bare Pt(111), at 1.2 per nm²", "note": "Its own record lists a doubt.", "r²SCAN+rVV10": -0.64, "RPBE": -0.63, "rev-vdW-DF2": -0.69}, {"member": "bare Rh(111), at 1.3 per nm²", "note": "Its own record lists a doubt.", "r²SCAN+rVV10": -0.39, "RPBE": -0.4, "rev-vdW-DF2": -0.48}, {"member": "bare Ru(0001), at 1.3 per nm²", "r²SCAN+rVV10": -0.38, "RPBE": -0.36, "rev-vdW-DF2": -0.42}], "agreement": {"margin": 0.03, "all methods": {"on_each_member's_sign": {"agree": 8, "disagree": 0}, "on_each_pair's_order": {"agree": 26, "disagree": 0, "too_close_to_tell": 2}}, "RPBE against r²SCAN+rVV10": {"on_each_member's_sign": {"agree": 8, "disagree": 0}, "on_each_pair's_order": {"agree": 26, "disagree": 0, "too_close_to_tell": 2}, "mean_difference": 0.00875, "mean_absolute_difference_as_percent_of_the_mean_size": 4.4, "mean_absolute_difference_in_changes_between_members_as_percent_of_their_mean_size": 4.5}, "rev-vdW-DF2 against r²SCAN+rVV10": {"on_each_member's_sign": {"agree": 8, "disagree": 0}, "on_each_pair's_order": {"agree": 26, "disagree": 0, "too_close_to_tell": 2}, "mean_difference": -0.0475, "mean_absolute_difference_as_percent_of_the_mean_size": 14.9, "mean_absolute_difference_in_changes_between_members_as_percent_of_their_mean_size": 12.8}}}]}